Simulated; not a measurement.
{"formula": "Zr2Cr4Zn3C3", "space_group": "C2/c", "property": "relaxed structure and formation energy", "method": {"name": "r²SCAN", "program": "dft", "known_error": "On magnetic metals in our tests, it missed measured formation enthalpies by 0.08 eV per atom and volumes by 2% on average. Its competing phases and elements may have used any of our builds. Put on one zero, their energies agreed within 0.13 meV per atom in nine of ten, but about one magnetic run in fifty ended in another state."}, "notes": ["A learned potential took the relaxation's first steps, and DFT finished it. No distortion of lower symmetry was looked for, except any that an order of spins or orbitals brings, so the crystal may be unstable against one.", "The hull is built from a list of measured and predicted phases of these elements, in the same method. Most of those were relaxed by a learned potential and then loosely by DFT, which in a few left the potential's cell as it was.", "In our tests the cohesive energies of 22 transition metals missed by 0.4 eV per atom on average, and a compound carries its elements' errors in proportion.", "The states at the Fermi level are averaged over about 0.1 eV.", "A label such as Cr1 counts that element's sites, in the structure's order.", "Our list of phases has no other structure of this formula, so none was compared.", "r²SCAN puts the magnetic metals Cr, Fe and Co too low in energy beside many of their compounds, so one that has been made can seem unstable, most of all where that element is among its competing phases. In our tests, the formation energies of CoSb, Co₂P, Zr₂Co, HfCo₂, FeGe, FeSi and Cr₃Si lay about 0.1 to 0.2 eV per atom above measured ones, but those of Pt's alloys with Cr or Fe (CrPt₃, FePt, FePt₃ and Fe₃Pt) lay about as far below.", "r²SCAN can give a metal moments that are too large, or that the real one lacks, and can choose the wrong order."], "structure": {"cell": {"a": 9.014, "b": 5.197, "c": 13.285, "beta": 103.27}, "sites": [["Zr", "8f", 0.0421, 0.08, 0.8878], ["Cr", "8f", 0.1089, 0.4082, 0.0754], ["Cr", "8f", 0.2287, 0.4206, 0.4245], ["Zn", "4e", 0, 0.4308, 0.25], ["Zn", "8f", 0.2439, 0.1591, 0.2516], ["C", "4c", 0.25, 0.25, 0], ["C", "8f", 0.0856, 0.2575, 0.5001]], "relaxed_in": "r²SCAN", "before_relaxation": {"source": "a calculated one from the Open Quantum Materials Database", "space_group": "C2/c", "cell": {"a": 8.961, "b": 5.178, "c": 13.275, "beta": 103.22}, "sites": [["Zr", "8f", 0.0409, 0.0803, 0.8845], ["Cr", "8f", 0.1083, 0.4056, 0.0733], ["Cr", "8f", 0.2309, 0.4228, 0.4268], ["Zn", "4e", 0, 0.4244, 0.25], ["Zn", "8f", 0.2472, 0.1614, 0.2515], ["C", "4c", 0.25, 0.25, 0], ["C", "8f", 0.0868, 0.2598, 0.5]]}}, "values": {"formation_energy_eV_per_atom": -0.344, "energy_above_hull_meV_per_atom": 34, "cohesive_energy_eV_per_atom": 4.73, "band_gap_eV": 0.0, "states_at_fermi_level_per_eV_per_atom": 0.41, "unenhanced_sommerfeld_coefficient_mJ_per_K2_per_mol_of_atoms": 0.96, "density_g_per_cm3": 6.83, "volume_Å3_per_atom": 12.62, "magnetic_order": "antiferromagnetic", "kind_of_order_is_decided_in_this_method": true, "net_moment_μB_per_formula_unit": 0.0, "dimensions_of_bonding": 3, "is_polar": false, "nearest_neighbours_Å": {"Cr–C": 1.97, "Zr–C": 2.28, "Zn–Zn": 2.6}, "neighbours": {"Zr": "3 C (2 at 2.28 and 1 at 2.29 Å), 8 Cr at 2.97 to 3.08 Å, 6 Zn at 3.07 to 3.26 Å and 2 Zr at 3.35 and 3.56 Å", "Cr1 and Cr2": "3 C at 1.97 to 2.00 Å, 5 Cr at 2.64 to 3.04 Å, 3 Zn at 2.70 to 2.73 Å and 4 Zr at 2.97 to 3.08 Å", "Zn1 and Zn2": "4 Zn at 2.60 to 2.61 Å, 4 Cr at 2.70 to 2.73 Å and 4 Zr at 3.07 to 3.26 Å", "C1 and C2": "4 Cr at 1.97 to 2.00 Å and 2 Zr at 2.28 to 2.29 Å [CCr₄Zr₂ octahedron, angles 83 to 100°]"}, "lowest_mixture_of_other_formulas": [{"formula": "CrZn2", "space_group": "P6_3/mmc", "share_of_atoms": 0.375, "formation_energy_eV_per_atom": -0.114, "structure_is_by_analogy": true}, {"formula": "ZrC", "space_group": "Fm-3m", "share_of_atoms": 0.333, "formation_energy_eV_per_atom": -1.003, "structure_is_from": "the Materials Project"}, {"formula": "Cr3C2", "space_group": "Pnma", "share_of_atoms": 0.208, "formation_energy_eV_per_atom": -0.004, "structure_is_from": "the Materials Project"}, {"formula": "Cr", "share_of_atoms": 0.083}], "energy_above_that_mixture_meV_per_atom": 34}, "notes_on_the_results": {"notes": ["Through its 3 C, Zr shares edges with 1 Zr and 2 Cr, and corners with 1 Zr (Zr–C–Zr 180°) and 8 Cr. Through its 3 C, each Cr shares edges with 1 Zr and 2 Cr, and corners with 4 Zr and 5 Cr (Cr–C–Cr 96 to 180°). That count leaves out Zn.", "The formation energy is relative to ω-Zr (lower in r²SCAN than its usual form), antiferromagnetic bcc Cr, hcp Zn and graphite."]}, "run_times": {"relaxation_and_ground_state": ["The learned potential PET-OMat, first guess at the structure, which DFT may not use (24 atoms): 9 s on 4 vCPUs (AMD EPYC).", "r²SCAN single point (24 atoms, 36 k-points, spin-polarised): 22 s on 4 vCPUs (AMD EPYC).", "r²SCAN single point, 60 runs: from 11 s (24 atoms, 160 k-points, light settings) to 4.5 min (24 atoms, 160 k-points, spin-polarised, light settings) on 16 vCPUs (AMD EPYC), summing to 1.7 h.", "r²SCAN relaxation, 4 runs (spin-polarised): from 31 s (24 atoms, 144 k-points, 6 steps) to 3.3 min (24 atoms, 120 k-points, 9 steps) on 16 vCPUs (AMD EPYC), summing to 6.4 min.", "r²SCAN single point (24 atoms, 160 k-points, spin-polarised, light settings): 56 s on 16 vCPUs (AMD EPYC).", "r²SCAN single point with band energies (24 atoms, 300 k-points, bands at 234 k-points, spin-polarised): 2.8 min on 16 vCPUs (AMD EPYC).", "Together these used 29 vCPU-hours."]}}